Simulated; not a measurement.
{"formula": "Hf4SiC2", "space_group": "Cmcm", "property": "relaxed structure and formation energy", "method": {"name": "r²SCAN", "program": "dft", "known_error": "On alloys and other crystals with few anions or none in our tests, it missed measured formation enthalpies by 0.05 eV per atom and volumes by 1.5% on average. Its competing phases and elements may have used any of our builds. Put on one zero, their energies agreed within 0.13 meV per atom in nine of ten, but about one magnetic run in fifty ended in another state."}, "notes": ["A learned potential took the relaxation's first steps, and DFT finished it. No distortion of lower symmetry was looked for, except any that an order of spins or orbitals brings, so the crystal may be unstable against one.", "The values with spin–orbit coupling rest on a further run, with no atom moved. All the others leave it out.", "The hull is built from a list of measured and predicted phases of these elements, in the same method. Most of those were relaxed by a learned potential and then loosely by DFT, which in a few left the potential's cell as it was.", "In our tests the cohesive energies of 22 transition metals missed by 0.4 eV per atom on average, and a compound carries its elements' errors in proportion.", "The states at the Fermi level are averaged over about 0.1 eV.", "A label such as Hf1 counts that element's sites, in the structure's order.", "Our list of phases has no other structure of this formula, so none was compared."], "structure": {"cell": {"a": 3.379, "b": 11.089, "c": 11.523}, "sites": [["Hf", "4a", 0, 0, 0], ["Hf", "4c", 0, 0.4267, 0.25], ["Hf", "8f", 0, 0.2642, 0.6091], ["Si", "4c", 0, 0.1082, 0.25], ["C", "8f", 0, 0.364, 0.0611]], "relaxed_in": "r²SCAN", "before_relaxation": {"source": "a calculated one from the Alexandria database", "space_group": "Cmcm", "cell": {"a": 3.377, "b": 11.142, "c": 11.583}, "sites": [["Hf", "4a", 0, 0, 0], ["Hf", "4c", 0, 0.4257, 0.25], ["Hf", "8f", 0, 0.2639, 0.6087], ["Si", "4c", 0, 0.1084, 0.25], ["C", "8f", 0, 0.3642, 0.0611]]}}, "values": {"formation_energy_eV_per_atom": -0.896, "energy_above_hull_meV_per_atom": 66, "cohesive_energy_eV_per_atom": 7.37, "band_gap_eV": 0.0, "states_at_fermi_level_per_eV_per_atom": 0.33, "unenhanced_sommerfeld_coefficient_mJ_per_K2_per_mol_of_atoms": 0.78, "density_g_per_cm3": 11.79, "volume_Å3_per_atom": 15.42, "magnetic_order": "none", "formation_energy_with_spin_orbit_eV_per_atom": -0.898, "band_gap_with_spin_orbit_eV": 0.0, "states_at_fermi_level_with_spin_orbit_per_eV_per_atom": 0.33, "dimensions_of_bonding": 3, "is_polar": false, "nearest_neighbours_Å": {"Hf–C": 2.25, "Hf–Si": 2.63}, "neighbours": {"Hf1": "4 C at 2.37 Å, 2 Si at 3.12 Å and 12 Hf at 3.19 to 3.44 Å", "Hf2": "2 C at 2.28 Å (145° apart), 2 Si at 2.63 Å and 10 Hf (4 at 3.16, 2 at 3.38 and 4 at 3.44 Å)", "Hf3": "3 C (1 at 2.25 and 2 at 2.28 Å), 2 Si at 2.74 Å and 10 Hf at 3.05 to 3.38 Å", "Si": "8 Hf (2 at 2.63, 4 at 2.74 and 2 at 3.12 Å)", "C": "6 Hf (1 at 2.25, 3 at 2.28 and 2 at 2.37 Å) [CHf₆ octahedron, angles 85 to 96°]"}, "shortest_distances_of_other_pairs_Å": {"Si–Si": 3.38}, "lowest_mixture_of_other_formulas": [{"formula": "Hf6C5", "space_group": "C2/m", "share_of_atoms": 0.629, "formation_energy_eV_per_atom": -1.04, "structure_is_from": "Alexandria"}, {"formula": "Hf3Si2", "space_group": "P4/mbm", "share_of_atoms": 0.286, "formation_energy_eV_per_atom": -0.843, "structure_is_from": "the Materials Project"}, {"formula": "Hf2Si", "space_group": "I4/mcm", "share_of_atoms": 0.086, "formation_energy_eV_per_atom": -0.789, "structure_is_from": "the Materials Project"}], "energy_above_that_mixture_meV_per_atom": 66}, "notes_on_the_results": {"notes": ["Through its 4 C, Hf1 shares edges with 4 Hf, and corners with 12 Hf (Hf–C–Hf 93 to 176°). Through its 2 C, Hf2 shares corners with 10 Hf (Hf–C–Hf 88 to 168°). Through its 3 C, Hf3 shares edges with 3 Hf, and corners with 9 Hf (Hf–C–Hf 88 to 176°). That count leaves out Si.", "The formation energy is relative to hcp Hf, diamond Si and graphite.", "No lower state came from starting with parallel spins."]}, "run_times": {"relaxation_and_ground_state": ["The learned potential PET-MAD, first guess at the structure, which DFT may not use (14 atoms): 13 s on 4 vCPUs (AMD EPYC).", "r²SCAN single point, 5 runs (14 atoms): from 12 s (225 k-points, light settings) to 2.2 min (225 k-points, spin-polarised, light settings) on 4 vCPUs, summing to 4.1 min.", "r²SCAN relaxation (14 atoms, 192 k-points, 6 steps): 26 s on 16 vCPUs (AMD EPYC).", "r²SCAN single point with band energies (14 atoms, 216 k-points, bands at 206 k-points): 61 s on 4 vCPUs (Intel Xeon Platinum 8488C).", "r²SCAN single point with density of states (14 atoms, 96 k-points, 768-point k-mesh for the density of states): 64 s on 4 vCPUs (Intel Xeon Platinum 8375C).", "r²SCAN+SOC single point with density of states (14 atoms, 96 k-points, 768-point k-mesh for the density of states): 4 s on one H100 GPU.", "Together these used 32 vCPU-minutes and 4 s of an H100."]}}